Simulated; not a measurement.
{"formula": "MgSn4Te5", "space_group": "R-3m", "property": "optical response and colour of a metal", "method": {"name": "r²SCAN+rVV10", "program": "dft", "known_error": "In our tests on 21 metals, its reflectance near 633 nm missed the measured one by 4 percentage points in the median, but by 19 to 28 in copper, TiN and AuAl₂, and in an earlier test by 38 in VN."}, "notes": ["The spectrum is that of independent particles, without local fields or spin–orbit coupling. The free electrons' damping isn't calculated, but taken as 0.1 eV. The transitions between bands are smeared by 0.1 eV, and their lifetimes, which would smooth peaks and dips, are left out.", "A reflectance is a flat surface's at normal incidence, and the colour is that of its mirror reflection in daylight. They and ε are means over polarisations. The film is free-standing and has that mean ε, and the sunlight is AM1.5G. The sphere is far smaller than the wavelength, and a value for a range is a mean over photon energy. The dip is the lowest clear local minimum from 390 to 750 nm, and its place is only rough."], "caution": "Some of these results are doubtful; see the notes after them.", "values": {"unscreened_plasma_energy_of_free_electrons_eV": null, "polarisation_of_plasmon_and_onset": "none, as they are those of the mean ε", "lowest_plasmon_eV": null, "interband_onset_eV": 0.44, "reflectance_percent": {"450 nm": 67, "550 nm": 64, "633 nm": 68, "650 nm": 68}, "permittivity_at_633_nm": {"ε1": -1.8, "ε2": 51}, "dip_in_reflectance": {"wavelength_nm": 520, "reflectance_percent": 61}, "interband_ε2": {"0.5 eV": 1.8, "0.75 eV": 4.6, "1 eV": 12, "1.25 eV": 25, "1.5 eV": 50, "2 eV": 48, "3 eV": 20, "5 eV": 3.2}, "plasmonic_quality_−ε1/ε2_at_633_nm": 0.03, "colour_CIELAB": {"L*": 84, "a*": 5, "b*": -1, "C*": 5}, "sunlight_absorbed_by_an_opaque_piece_percent": 37, "daylight_through_a_10_nm_film_percent": 11, "width_of_hyperbolic_range_eV": 0.0, "absorption_of_a_small_sphere_in_water_um2_per_um3": {"400 to 700 nm": 8.2, "700 to 1350 nm": 1.3}, "mean_interband_ε2_from_800_to_2500_nm": 18}, "structure": {"cell": {"a": 4.434, "c": 54.104}, "sites": [["Mg", "3a", 0, 0, 0], ["Sn", "6c", 0, 0, 0.2007], ["Sn", "6c", 0, 0, 0.3981], ["Te", "3b", 0, 0, 0.5], ["Te", "6c", 0, 0, 0.0985], ["Te", "6c", 0, 0, 0.3037]], "relaxed_in": "r²SCAN+rVV10", "starting_structure": "a calculated one from the Alexandria database"}, "ground_state": {"method": "r²SCAN+rVV10", "program": "dft", "energy_above_hull_meV_per_atom": 26, "magnetic_order": "none"}, "notes_on_the_results": {"notes": ["In this method it is a semimetal, whose few free carriers depend on how the Fermi level is smeared. Their plasma energy comes out under 0.1 eV, which is too rough to count as a value, and the plasmon gets none either.", "Up to 8 eV, the mean ε₂ of the transitions between bands has local peaks of 57 at 1.7 eV and 5.9 at 6.5 eV. It first reaches 1 at 0.44 eV.", "At 633 nm, by axis, ε is −4.1 + 47i across c and 2.9 + 59i along c.", "Between 0.5 and 5 eV, a small sphere of it in water absorbs with its most prominent peak at 4.86 eV, where its cross-section for each volume is 155 μm² per μm³ and ε is −3.2 + 3.2i for the polarisation that absorbs most. The sphere's plasmon needs ε₁ near −3.5 and a small ε₂.", "From 1.90 eV to 1.98 eV, ε₁ is negative for one polarisation and positive for another. But to count as hyperbolic it has to be larger in size than ε₂ in both, and no such range is 0.05 eV wide. Within that stretch it comes nearest at 1.95 eV, where ε is −3.6 + 48i across c and 4.1 + 60i along c.", "The remaining notes are on the crystal's structure and ground state.", "The ground state's bands, in r²SCAN+rVV10, touch or overlap only slightly, and that functional can close a real gap."]}, "run_times": {"this_property": ["r²SCAN+rVV10 single point with independent-particle optics (10 atoms, 128 k-points, 83 empty bands): 14 min on 4 vCPUs (AMD EPYC)."]}}